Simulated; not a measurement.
{"formula": "CeZnTl", "space_group": "P6_3/mmc", "property": "surface energy and work function", "of": {"face": "(1 0 -1 0)", "termination": "ZnTl, with 2 Ce at 1.38 Å beneath it as cut"}, "method": {"name": "r²SCAN on a slab", "program": "dft", "known_error": "In our r²SCAN tests on four faces of Fe and Ni, work functions were 0.25 to 1.0 eV too low, and Fe's mean surface energy matched measurement; other magnets' are untested."}, "notes": ["The slab was started in the crystal's magnetic order, and no other was tried at the face.", "Its f electrons can settle in other orbitals than the crystal's, which isn't checked directly. In our tests that moved a metal's surface energy by about 0.1 J/m², and made an oxide's far too high.", "The surface stress is rough: in our test on one face of a metal, it went from 0.8 to 1.9 N/m with the mesh and the thickness.", "The moments are sizes, for each element's outermost atoms, however deep those lie. Each is within a sphere whose radius is about 0.4 of its atom's shortest bond, so a change in that bond at the face changes the value by that alone.", "The cut breaks 10.9 Ce–Tl (3.35 Å), 10.9 Ce–Zn (3.35 Å) and 10.9 Zn–Tl (2.75 Å) bonds per nm², for the two new faces together.", "The slab is bare and stoichiometric. A learned potential (PET-OMat) chose its cut and starting positions, from which r²SCAN relaxed it, with its middle held. A reconstruction may have been missed, and no other thickness was tried.", "The values leave out spin–orbit coupling.", "The remaining notes are on the crystal's structure and ground state.", "A real form can lie above another if it is made at high pressure or temperature. DFT can also misrank two forms, as r²SCAN puts rutile above anatase, and hcp Co above bcc.", "r²SCAN leaves the 4f electron of trivalent Ce at the Fermi level, which can make an insulator a metal. A partly filled 4f shell has several states in r²SCAN, and a calculation can end in one that is up to 0.1 eV per atom above the lowest.", "r²SCAN can give a metal moments that are too large, or that the real one lacks, and can choose the wrong order."], "caution": "Some of these results are doubtful; see the notes after them.", "structure": {"cell": {"a": 4.762, "c": 7.686}, "sites": [["Ce", "2a", 0, 0, 0], ["Zn", "2c", "1/3", "2/3", 0.25], ["Tl", "2d", "1/3", "2/3", 0.75]], "relaxed_in": "r²SCAN", "starting_structure": "a calculated one from the Materials Project", "slab": {"atoms": 24, "thickness_A": 16.5, "surface_cell": {"a": 4.76, "b": 7.69, "gamma": 90.0}}}, "values": {"surface_energy_J_per_m2": 1.3, "work_function_eV": 4.37, "tensile_surface_stress_averaged_over_directions_N_per_m": 1.7, "outer_atoms_move_out_from_slab_middle_A": {"Zn": 0.04, "Tl": 0.18}, "moment_within_spheres_of_topmost_atoms_μB": {"Ce": 1.27}, "their_moment_within_spheres_in_the_crystal_μB": {"Ce": 1.15}}, "ground_state": {"method": "r²SCAN", "program": "dft", "energy_above_hull_meV_per_atom": 40, "magnetic_order": "antiferromagnetic", "kind_of_order_is_decided_in_this_method": false}, "notes_on_the_results": {"notes": ["Those differ slightly, which adds to the error of any difference between the runs, and can by itself fail a check.", "The final run lies 0.09 J/m² above the end of the relaxation, so it may be in another state of its spins or orbitals, in which the atoms weren't relaxed.", "Another cut of this face, which the learned potential puts about as low or lower, wasn't calculated to the end or failed a check.", "The remaining notes are on the crystal's structure and ground state.", "The crystal lies 40 meV per atom above another structure of this formula, one from OQMD in space group P6_3mc.", "The magnetic order is undecided, since the lowest states are too close to rank with confidence."]}, "run_times": {"this_property": ["The learned potential PET-OMat, first guess at the structure, which DFT may not use (12 atoms): 7 s on 4 vCPUs (AMD EPYC).", "The learned potential PET-OMat, screening and relaxations of candidate slabs, 3 runs (at most 96 atoms): from 46 s (1 face) to 5.5 min (13 faces) on 16 vCPUs (AMD EPYC), summing to 7.2 min.", "r²SCAN relaxation in a fixed cell, with its SCF unconverged, 6 runs (spin-polarised, cell with vacuum): from 12 min (24 atoms, 40 k-points) to 2.1 h (48 atoms, 24 k-points) on 16 vCPUs (AMD EPYC), summing to 4.3 h.", "r²SCAN relaxation in a fixed cell, 4 runs (24 atoms, spin-polarised, cell with vacuum): from 36 min (40 k-points, 5 steps) to 79 min (40 k-points, 7 steps) on 32 vCPUs (AMD EPYC), summing to 3.6 h.", "r²SCAN single point, with its SCF unconverged, 4 runs (24 atoms, spin-polarised, cell with vacuum): from 26 min (60 k-points) to 59 min (96 k-points) on 16 vCPUs, summing to 2.4 h.", "r²SCAN single point, 4 runs (24 atoms, spin-polarised, cell with vacuum): from 36 min (96 k-points) to 88 min (60 k-points) on 32 vCPUs, summing to 4.6 h.", "r²SCAN single point, 3 runs (12 atoms, spin-polarised): from 33 s (756 k-points) to 48 s (720 k-points) on 16 vCPUs (AMD EPYC), summing to 2.0 min.", "r²SCAN relaxation in a fixed cell, out of memory (48 atoms, 24 k-points, spin-polarised, cell with vacuum): 2 s on 32 vCPUs (Intel Xeon).", "Together these used 369 vCPU-hours.", "These runs were for 5 cuts of its faces together."]}}